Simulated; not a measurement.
{"formula": "MnSc2VO6", "space_group": "P1", "property": "orbital make-up of the electronic states", "method": {"name": "r²SCAN+U (U = 1.7 eV on Mn and 1 eV on V), with Löwdin's projections of the states", "program": "our DFT code", "known_error": "In our tests on eleven compounds of Cr to Ni, VASP's U, which acts on other orbitals than our DFT code's, gave the d states 1 to 9 points more of the valence edge, in one made the lowest empty state another band's, and moved the d states' centre up by up to 0.4 eV and the anion's p down by up to 0.6 in the five where those were compared, while another choice of orbitals often changes a share by 10 to 60% of itself."}, "notes": ["Our DFT code projects the states on free atoms' orbitals, made orthogonal by Löwdin's method, and our own script averages over energy, so counts and shares are approximate.", "A shell's centre is the mean energy of the middle 80% of its filled states, over all its element's atoms, and its marks are the means around their 10% and 90% points. Its count includes its share of the bonds, so a formally empty shell has one too.", "What a shell has below the lowest energy that is counted, as in the 2s bands of N, O and F, is left out, so its count can be short.", "Energies are from the valence-band top, and states are counted down to −12 eV. A shell may have gaps between its marks, so its centre is a mean and needn't be a level. Weight in a distant band can pull a mark far out, and the centre too.", "The U lowers the filled states of the shell that it acts on and raises the empty ones, so these figures depend on its size.", "The shares of the highest filled and the lowest empty state are means over any states that are degenerate with them. Those within 0.3 eV can differ, since a flatter band nearby can outweigh that state.", "The rest of the states lies in shells that aren't named, such as most elements' outer s, or in no orbital, as between the atoms. Most metals' empty p shells aren't projected on, so their neighbours' counts and shares take in part of that weight.", "The d shell of Sc is wide enough to take in part of the neighbours' states, so its weight in the filled states can be too high.", "The remaining notes are on the crystal's structure and ground state.", "In our tests on oxides, the gap in r²SCAN with a U missed measured ones by 0.5 eV on average, and was about as often too wide as too narrow.", "r²SCAN+U can choose the wrong magnetic order, or give one to a crystal that really has none."], "caution": "The crystal's structure or ground state is in some doubt; see the notes after the results.", "values": {"filled_shells": {"Mn 3d": {"electrons_per_atom": 5.1, "centre_eV": -2.74, "lower_mark_eV": -5.2, "upper_mark_eV": -0.5}, "Sc 3d": {"electrons_per_atom": 1.2, "centre_eV": -4.21, "lower_mark_eV": -5.7, "upper_mark_eV": -2.3}, "V 3d": {"electrons_per_atom": 2.9, "centre_eV": -3.56, "lower_mark_eV": -5.7, "upper_mark_eV": -0.2}, "O 2p": {"electrons_per_atom": 5.0, "centre_eV": -3.77, "lower_mark_eV": -5.6, "upper_mark_eV": -2.0}}, "shares_within_0.3_eV_of_the_valence_band_top_percent": {"V 3d": 42, "O 2p": 33, "Mn 3d": 18, "Sc 3d": 3, "the rest": 3}, "shares_within_0.3_eV_of_the_conduction_band_bottom_percent": {"V 3d": 73, "O 2p": 18, "Sc 3d": 4, "Mn 3d": 2, "the rest": 3}, "shares_of_the_highest_filled_state_percent": {"O 2p": 37, "V 3d": 36, "Mn 3d": 22, "Sc 3d": 2, "the rest": 3}, "shares_of_the_lowest_empty_state_percent": {"V 3d": 74, "O 2p": 15, "Sc 3d": 5, "Mn 3d": 2, "the rest": 4}}, "structure": {"cell": {"a": 5.204, "b": 5.241, "c": 5.567, "alpha": 61.95, "beta": 62.65, "gamma": 60.47}, "sites": [["Mn", "1a", 0, 0, 0], ["Sc", "1a", 0.2139, 0.2097, 0.3533], ["Sc", "1a", 0.7119, 0.7239, 0.8461], ["V", "1a", 0.5074, 0.5161, 0.4639], ["O", "1a", 0.1297, 0.788, 0.6538], ["O", "1a", 0.3194, 0.6021, 0.1805], ["O", "1a", 0.4046, 0.1402, 0.659], ["O", "1a", 0.5982, 0.9034, 0.1695], ["O", "1a", 0.7659, 0.4277, 0.6476], ["O", "1a", 0.8923, 0.3235, 0.1731]], "relaxed_in": "r²SCAN+U (U = 1.7 eV on Mn and 1 eV on V)", "starting_structure": "a calculated one from the Alexandria database"}, "ground_state": {"method": "r²SCAN+U", "program": "our DFT code", "energy_above_hull_meV_per_atom": 46, "magnetic_order": "antiferromagnetic"}, "notes_on_the_results": {"notes": ["The remaining notes are on the crystal's structure and ground state.", "The electrons with a U may settle in several states, and this is the lowest that a search found in this cell."]}, "run_times": {"this_property": ["Our DFT code, r²SCAN+U single point with density of states (20 atoms, 100 k-points, 880-point k-mesh for the density of states, spin-polarised): 6.8 min on 16 vCPUs (AMD EPYC)."]}}